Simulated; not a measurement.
{"formula": "CdSbS2Cl", "space_group": "Pnma", "property": "band gap", "method": {"name": "HSE06, without phonons or spin–orbit coupling, but for the values that name the coupling", "program": "dft", "known_error": "In our tests on 150 semiconductors to which it gave 1 to 4 eV, HSE06 missed the measured gap by 0.3 eV on average, and was up to about 1 eV too narrow in ionic ones."}, "notes": ["HSE06's band edges were sought on its k-mesh, at points where the ground state's bands lie at or near their edges, and where its own levels pointed to a narrower gap. So a place that symmetry doesn't fix is usually taken from those bands, and is only rough.", "The change that spin–orbit coupling makes to the gap is from HSE06 made self-consistent with it.", "In our tests on 16 gaps under 4 eV, HSE06 with the coupling was 0.2 eV narrower than measured on average, and it can be 1 eV narrower in an ionic crystal.", "Coordinates of k are in the reciprocal axes of the conventional cell."], "values": {"band_gap_eV": 2.41, "gap_type": "indirect", "valence_top_at": "near k = (0.33, 0, 0)", "conduction_bottom_at": "near k = (0, 0, 0.22)", "least_direct_gap_eV": 2.48, "least_direct_gap_at": "Γ", "band_gap_with_spin_orbit_eV": 2.35, "least_direct_gap_with_spin_orbit_eV": 2.42}, "structure": {"cell": {"a": 9.689, "b": 3.923, "c": 12.589}, "sites": [["Cd", "4c", -0.0029, 0.25, 0.2321], ["Sb", "4c", 0.316, 0.25, 0.9654], ["S", "4c", 0.0516, 0.25, 0.6104], ["S", "4c", 0.2392, 0.25, 0.3324], ["Cl", "4c", 0.431, 0.25, 0.6084]], "relaxed_in": "r²SCAN", "starting_structure": "a measured one from the Crystallography Open Database"}, "ground_state": {"method": "r²SCAN", "program": "dft", "energy_above_hull_meV_per_atom": 0, "band_gap_eV": 1.97, "band_gap_with_spin_orbit_eV": 1.91, "magnetic_order": "none"}, "notes_on_the_results": {"notes": ["At their nearest, the two edges' k-points lie 0.24 Å⁻¹ apart."]}, "run_times": {"this_property": ["HSE06 single point with band energies (20 atoms, 24 k-points, bands at 5 k-points): 38 s on 32 vCPUs (AMD EPYC).", "HSE06 single point with band energies (20 atoms, 12 k-points, bands at 2 k-points): 28 s on 16 vCPUs (AMD EPYC).", "HSE06+SOC single point with band energies (20 atoms, 12 k-points, bands at 2 k-points): 2.4 min on 32 vCPUs (AMD EPYC).", "Together these used 1.7 vCPU-hours."]}}